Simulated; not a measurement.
{"formula": "CsFeCr2O8", "space_group": "C2/m", "property": "altermagnetism and spin splitting", "method": {"name": "r²SCAN+U (U = 2.5 eV on Fe and 1 eV on Cr)", "program": "dft", "known_error": "Its classing of a given order agreed with a second analysis for all 137 antiferromagnets in our tests, so it is as sure as the calculated order and structure."}, "notes": ["In the calculated order, spins are opposed in all of the Fe–Fe pairs at 5.19 Å and in none at 5.51 Å. The real crystal's pattern can be another.", "The remaining notes are on the crystal's structure and ground state.", "In our tests on oxides, the gap in r²SCAN with a U missed measured ones by 0.5 eV on average, and was about as often too wide as too narrow.", "r²SCAN+U can choose the wrong magnetic order, or give one to a crystal that really has none."], "structure": {"cell": {"a": 8.799, "b": 5.508, "c": 8.467, "beta": 95.96}, "sites": [["Cs", "2a", 0, 0, 0], ["Fe", "2c", 0, 0, 0.5], ["Cr", "4i", 0.3753, 0, 0.6884], ["O", "4i", 0.2251, 0, 0.557], ["O", "4i", 0.3268, 0, 0.8655], ["O", "8j", 0.0209, 0.2527, 0.335]], "relaxed_in": "r²SCAN+U (U = 2.5 eV on Fe and 1 eV on Cr)", "starting_structure": "a guess, made by putting other elements into another crystal's structure, and relaxing or resizing it with learned potentials"}, "values": {"is_altermagnet": false, "largest_spin_moment_within_a_sphere_μB": 3.99}, "ground_state": {"method": "r²SCAN+U", "program": "dft", "energy_above_hull_meV_per_atom": 0, "magnetic_order": "antiferromagnetic"}, "notes_on_the_results": {"notes": ["It isn't an altermagnet, since a translation takes one spin's atoms to the other's, which makes the two spins' bands the same at every k-point. None of the orders that were searched is one."]}}